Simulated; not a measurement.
{"material": "amorphous LaNbO₄ on GaN", "family": "amorphous insulators on GaN and silicon carbide", "design": {"channel": "GaN", "host": "Nb", "guest": "La", "share": 0.5, "nitrogen": 0}, "what": "one cell of amorphous LaNbO₄", "formula": "La16Nb16O64", "method": "Quenched from the melt with the learned potential PET-MAD, which also gave the vibrations, and relaxed with its cell in r²SCAN (our DFT code). The gap with vibrations is from one snapshot, so its difference from the gap at rest is noisy. A gap is at Γ. It passes over one filled level for every 20 anions, and up to as many empty ones that are spread over fewer than ten atoms. The number of empty levels that are passed over is 1 in r²SCAN, 1 in HSE06, and in dielectric-dependent PBE0 1 at rest and 3 in the snapshot. So those four gaps may not all end on the same level. With 1 empty level passed over in each, and the same filled ones, the gaps would be 4.08, 5.15, 5.94 and 5.42 eV. Our DFT code is version 0.2.0, and VASP is version 6.6.1, in our patched build r10. PET-MAD gives forces in two ways, as the gradient of its energy and by a quicker direct prediction, which needn't agree with it. This cell was quenched with the gradient, and the glasses in the method's own check against measurements with the direct forces. The optical permittivity is from r²SCAN in VASP.", "check_against_measurements": {"summary": "Barriers for holes were compared with 18 photoemission values from three groups, mostly of simple oxides on GaN. A change of insulator within one group's values was 0.63 eV off, against 1.03 eV for predicting no change, but among the metal oxides alone it was hardly better than predicting no change. Barriers for electrons failed the same check (1.6 eV off, no better than no change), and oxynitrides, the interface's own dipole and the other properties are unchecked.", "properties": {"barrier for holes": {"bar": "missed, with an error in a change of 0.63 eV, where 0.5 was allowed and predicting no change gives 1.03", "least_change_taken_as_resolved": "0.65 eV"}}, "failed": {"barrier for electrons": "an error in a change of 1.63 eV, against a bar of 0.50 and 1.60 for predicting no change"}}, "known_limit": "Against 12 measured cases on GaN and SiC, ten of this method's conduction edges were within about 0.8 eV, as often high as low. MgO's was about 3 eV too low, and that of an oxide of Al and Ti 1.5 eV too high. So a change in the barrier for electrons between insulators was no better than predicting none.", "caveats": ["By our own rule, a cell is partly crystallised if its cations' strongest Bragg peak is over half a perfect crystal's. Glassy ones have 0.15 to 0.4 of it, and some lie between.", "The hybrid's gaps of these glasses can miss those of real films by about 2 eV either way. Silica's is 9.9 eV against a measured 8.9 (Afanas'ev and Stesmans, 2000), and MgO's barriers on GaN are 2.3 eV for holes and 0.1 for electrons, against a measured 1.2 and 2.8 (Supardan and colleagues, 2019)."], "quench_ps": 13.8, "partly_crystallised": false, "density_g_cm3": 5.057, "optical_permittivity_zz": 3.956, "gap_ev": {"r2scan": 4.084, "hse06": 5.151, "dielectric_dependent_pbe0": 5.944, "dielectric_dependent_pbe0_with_vibrations": 5.706}, "cations": {"La": {"anions_around": 6.938, "median_bond_angstrom": 2.486}, "Nb": {"anions_around": 5.312, "median_bond_angstrom": 1.933}}, "largest_force_left_ev_angstrom": 0.027, "structure_from_learned_potential": {"lattice_angstrom": [[11.588, 0.0, 0.0], [0.0, 11.588, 0.0], [0.0, 0.0, 11.588]], "sites_fractional": [["O", 0.4328, 0.5453, 0.9781], ["La", 0.2098, 0.2019, 0.0897], ["O", 0.1156, 0.7821, 0.959], ["O", 0.5483, 0.0428, 0.0803], ["Nb", 0.9161, 0.2562, 0.7633], ["O", 0.4099, 0.2273, 0.1776], ["O", 0.0671, 0.3043, 0.7877], ["Nb", 0.5163, 0.6904, 0.4449], ["O", 0.0347, 0.8905, 0.1804], ["O", 0.2318, 0.6073, 0.8475], ["O", 0.8767, 0.676, 0.5677], ["O", 0.9892, 0.7986, 0.7483], ["O", 0.008, 0.2854, 0.1322], ["O", 0.5913, 0.2507, 0.9823], ["La", 0.1699, 0.4619, 0.6955], ["La", 0.5014, 0.0852, 0.8784], ["O", 0.3809, 0.474, 0.6854], ["O", 0.3983, 0.2985, 0.4732], ["Nb", 0.2753, 0.1665, 0.5116], ["O", 0.2219, 0.8802, 0.7685], ["O", 0.9539, 0.1041, 0.7721], ["O", 0.3431, 0.6661, 0.3928], ["Nb", 0.5694, 0.6311, 0.05], ["Nb", 0.7463, 0.3193, 0.5603], ["La", 0.4114, 0.0045, 0.2459], ["O", 0.6013, 0.3923, 0.6037], ["O", 0.6649, 0.9489, 0.8593], ["O", 0.5814, 0.3766, 0.1987], ["O", 0.8268, 0.4571, 0.1313], ["O", 0.4717, 0.6336, 0.1984], ["O", 0.7061, 0.8708, 0.6094], ["O", 0.4947, 0.2521, 0.7506], ["Nb", 0.442, 0.3444, 0.63], ["La", 0.7678, 0.5729, 0.3], ["O", 0.5384, 0.5339, 0.4008], ["Nb", 0.8638, 0.3174, 0.0807], ["O", 0.3849, 0.0622, 0.4508], ["O", 0.8854, 0.9003, 0.9644], ["Nb", 0.3193, 0.692, 0.235], ["Nb", 0.0349, 0.9046, 0.0261], ["O", 0.9174, 0.2941, 0.5992], ["O", 0.7977, 0.4761, 0.7132], ["O", 0.2791, 0.2589, 0.6525], ["O", 0.8482, 0.3119, 0.9152], ["Nb", 0.2725, 0.5164, 0.975], ["O", 0.7018, 0.1865, 0.4906], ["O", 0.7363, 0.9601, 0.3968], ["O", 0.1505, 0.6628, 0.2547], ["Nb", 0.109, 0.5114, 0.1955], ["La", 0.8435, 0.9298, 0.7569], ["Nb", 0.5711, 0.2257, 0.1424], ["O", 0.266, 0.3682, 0.9359], ["O", 0.9098, 0.15, 0.3535], ["Nb", 0.135, 0.7471, 0.7871], ["O", 0.7457, 0.2463, 0.7234], ["La", 0.5781, 0.0134, 0.5224], ["Nb", 0.7705, 0.0941, 0.2981], ["O", 0.6885, 0.6954, 0.1447], ["La", 0.0724, 0.9954, 0.3459], ["O", 0.1513, 0.1939, 0.4201], ["La", 0.0059, 0.3414, 0.4078], ["La", 0.3058, 0.8589, 0.5711], ["O", 0.33, 0.8336, 0.1745], ["O", 0.1006, 0.5104, 0.037], ["Nb", 0.8135, 0.8271, 0.4721], ["La", 0.6459, 0.3872, 0.8388], ["O", 0.2092, 0.0472, 0.598], ["La", 0.0682, 0.676, 0.4531], ["La", 0.4143, 0.4194, 0.2958], ["La", 0.5739, 0.7892, 0.7608], ["O", 0.8874, 0.7443, 0.3534], ["O", 0.4792, 0.704, 0.5981], ["O", 0.8138, 0.9991, 0.1848], ["O", 0.5475, 0.7657, 0.9686], ["La", 0.6997, 0.8934, 0.0539], ["O", 0.1016, 0.4798, 0.5142], ["O", 0.9796, 0.5171, 0.2959], ["Nb", 0.8698, 0.6198, 0.7189], ["O", 0.2251, 0.0653, 0.2256], ["O", 0.0929, 0.0491, 0.9836], ["O", 0.6759, 0.7136, 0.4269], ["O", 0.3144, 0.1177, 0.9286], ["La", 0.1771, 0.1021, 0.7941], ["O", 0.481, 0.8541, 0.4058], ["O", 0.287, 0.5411, 0.1481], ["O", 0.6011, 0.1273, 0.2874], ["O", 0.801, 0.409, 0.4367], ["O", 0.7589, 0.2198, 0.1616], ["O", 0.476, 0.9547, 0.6867], ["O", 0.0161, 0.5803, 0.7727], ["O", 0.7688, 0.7191, 0.7948], ["O", 0.1813, 0.3834, 0.2603], ["O", 0.1721, 0.8506, 0.4284], ["O", 0.936, 0.9108, 0.5235], ["O", 0.1836, 0.6947, 0.6351], ["O", 0.6624, 0.5398, 0.9607]]}, "structure_after_r2scan": {"lattice_angstrom": [[11.873, 0.112, 0.132], [0.112, 11.266, -0.006], [0.132, -0.006, 11.621]], "sites_fractional": [["O", 0.4249, 0.5442, 0.9766], ["La", 0.2115, 0.2067, 0.0933], ["O", 0.1031, 0.7951, 0.9594], ["O", 0.5454, 0.0338, 0.084], ["Nb", 0.919, 0.2633, 0.7573], ["O", 0.4165, 0.2284, 0.1762], ["O", 0.0658, 0.3132, 0.7709], ["Nb", 0.5175, 0.6876, 0.4422], ["O", 0.0287, 0.9048, 0.1852], ["O", 0.2295, 0.6173, 0.8489], ["O", 0.8757, 0.6727, 0.5757], ["O", 0.9845, 0.8072, 0.7487], ["O", 0.0103, 0.2997, 0.1294], ["O", 0.597, 0.2381, 0.9799], ["La", 0.1787, 0.4717, 0.6911], ["La", 0.4947, 0.0774, 0.881], ["O", 0.3875, 0.4815, 0.6865], ["O", 0.4037, 0.3077, 0.4759], ["Nb", 0.2804, 0.1736, 0.5148], ["O", 0.2148, 0.887, 0.7696], ["O", 0.9629, 0.1074, 0.771], ["O", 0.3507, 0.6459, 0.3936], ["Nb", 0.5566, 0.6276, 0.0458], ["Nb", 0.7481, 0.3118, 0.5591], ["La", 0.4117, 0.0032, 0.2456], ["O", 0.609, 0.3929, 0.6129], ["O", 0.6625, 0.948, 0.8593], ["O", 0.5835, 0.3788, 0.1888], ["O", 0.822, 0.463, 0.1225], ["O", 0.4608, 0.6268, 0.1941], ["O", 0.7139, 0.8738, 0.6141], ["O", 0.4964, 0.2476, 0.7507], ["Nb", 0.4492, 0.3478, 0.6321], ["La", 0.7587, 0.5677, 0.2968], ["O", 0.5544, 0.5311, 0.3882], ["Nb", 0.8671, 0.3192, 0.0783], ["O", 0.3894, 0.0666, 0.4519], ["O", 0.8811, 0.916, 0.9669], ["Nb", 0.3121, 0.6891, 0.2415], ["Nb", 0.025, 0.9212, 0.0308], ["O", 0.9145, 0.2842, 0.5897], ["O", 0.8164, 0.4628, 0.7225], ["O", 0.2865, 0.2657, 0.6563], ["O", 0.8521, 0.3066, 0.9135], ["Nb", 0.268, 0.5203, 0.9742], ["O", 0.7003, 0.1804, 0.4859], ["O", 0.7385, 0.957, 0.4], ["O", 0.1486, 0.6585, 0.2652], ["Nb", 0.1065, 0.5074, 0.1955], ["La", 0.8379, 0.9435, 0.7625], ["Nb", 0.5751, 0.2211, 0.1412], ["O", 0.2588, 0.369, 0.9306], ["O", 0.9111, 0.1464, 0.3456], ["Nb", 0.1263, 0.7545, 0.7906], ["O", 0.7526, 0.2299, 0.7195], ["La", 0.5772, 0.0091, 0.5215], ["Nb", 0.7721, 0.0927, 0.2969], ["O", 0.6713, 0.6913, 0.1429], ["La", 0.0823, 0.9996, 0.3528], ["O", 0.1562, 0.1999, 0.4283], ["La", 0.0045, 0.3417, 0.4092], ["La", 0.3056, 0.8554, 0.5772], ["O", 0.3251, 0.832, 0.1765], ["O", 0.1018, 0.5201, 0.0373], ["Nb", 0.814, 0.8223, 0.4732], ["La", 0.6518, 0.3738, 0.8377], ["O", 0.2161, 0.0512, 0.6014], ["La", 0.063, 0.6813, 0.4575], ["La", 0.4198, 0.422, 0.2928], ["La", 0.5823, 0.7822, 0.757], ["O", 0.8778, 0.7295, 0.3542], ["O", 0.4804, 0.7027, 0.5958], ["O", 0.8043, 0.988, 0.1863], ["O", 0.5391, 0.7664, 0.9636], ["La", 0.6959, 0.8857, 0.0518], ["O", 0.0953, 0.4838, 0.5175], ["O", 0.976, 0.5118, 0.2917], ["Nb", 0.8761, 0.6166, 0.7266], ["O", 0.2299, 0.0703, 0.2302], ["O", 0.0864, 0.0664, 0.9887], ["O", 0.673, 0.717, 0.4351], ["O", 0.3112, 0.1141, 0.9311], ["La", 0.1773, 0.1119, 0.7967], ["O", 0.4792, 0.8506, 0.3983], ["O", 0.2806, 0.5405, 0.1477], ["O", 0.6053, 0.1264, 0.2851], ["O", 0.798, 0.4056, 0.4361], ["O", 0.7634, 0.22, 0.1598], ["O", 0.4792, 0.9497, 0.6887], ["O", 0.0209, 0.5858, 0.7796], ["O", 0.7728, 0.7161, 0.8023], ["O", 0.1805, 0.3771, 0.258], ["O", 0.1861, 0.847, 0.4258], ["O", 0.945, 0.8981, 0.5061], ["O", 0.1791, 0.6972, 0.6369], ["O", 0.6504, 0.5358, 0.9535]]}, "run_times": ["r²SCAN and HSE06 on the channel's crystal in our DFT code (4 atoms): 11 s on 16 vCPUs (Intel Xeon).", "melt and quench of the insulator on the channel with PET-MAD, 10 runs (279 atoms): 1,415 to 2,935 s each on 16 vCPUs (AMD EPYC).", "r²SCAN relaxation of the stack in our DFT code, 10 runs (369 atoms): 418 to 813 s each on 16 vCPUs (AMD EPYC).", "melt, quench and vibrations of the glass with PET-MAD, on its energy's gradient, 6 runs (96 atoms): 1,839 to 2,223 s each on 4 vCPUs (Intel Xeon).", "r²SCAN relaxation of the glass in our DFT code, 6 runs (96 atoms): 202 to 1,079 s each on 16 vCPUs (AMD EPYC, Intel Xeon).", "levels of the glass in our DFT code, once with HSE06 and twice with dielectric-dependent PBE0, 6 runs (96 atoms): 278 to 300 s each on 16 vCPUs (AMD EPYC)."]}